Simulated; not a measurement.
{"formula": "Rb2KPuF6", "space_group": "C2/m", "property": "relaxed structure and formation energy", "method": {"name": "r²SCAN+U (U = 1 eV on Pu)", "program": "dft", "known_error": "On 18 oxides and halides of Np and Pu in our tests, each left out of the fit of its elements' energies, it missed measured formation enthalpies by 0.04 eV per atom on average, but, partly against estimated enthalpies, it put some halides 0.05 to 0.27 too low."}, "notes": ["A learned potential took the relaxation's first steps, and DFT finished it. No distortion of lower symmetry was looked for, except any that an order of spins or orbitals brings, so the crystal may be unstable against one.", "The values with spin–orbit coupling rest on a further run, with no atom moved and the spins started along c. All the others leave it out.", "The hull is built from a list of measured and predicted phases of these elements, in the same method. Most of those were relaxed by a learned potential and then loosely by DFT, which in a few left the potential's cell as it was.", "The energies of the metals with a U, and of O₂, F₂ and Cl₂, each have a shift that is fitted to measured formation enthalpies.", "The density takes Pu's mass number as 244.", "A label such as F1 counts that element's sites, in the structure's order.", "The formation energy is relative to bcc Rb, bcc K, Pu's fitted energy and F₂'s fitted energy.", "Our list of phases has no other structure of this formula, so none was compared.", "The moments on plutonium are the spins alone, without the orbital moment, which opposes the spin and is usually as large or larger. The real moments on plutonium, and their order, may be quite different, or they may vanish. With five 5f electrons plutonium's real moment is about 1 μB at most, and with six it is zero, so a larger spin here doesn't mean a larger real moment.", "Plutonium has no stable isotope, so this crystal is radioactive.", "The formation energy isn't corrected for spin–orbit coupling.", "In our tests on NpO₂ and PuO₂, the gap in r²SCAN+U was 0.9 to 1.4 eV too narrow (against the measured gaps in McCleskey et al., J. Appl. Phys. 113, 013515, 2013).", "With spin–orbit coupling a gap in r²SCAN+U is usually too narrow, so it needn't be nearer the real one than the gap without.", "r²SCAN+U can choose the wrong magnetic order, or give one to a crystal that really has none."], "caution": "Some of these results are doubtful; see the notes after them.", "structure": {"cell": {"a": 11.654, "b": 6.581, "c": 6.716, "beta": 125.54}, "sites": [["Rb", "4i", 0.2499, 0, 0.7698], ["K", "2a", 0, 0, 0], ["Pu", "2d", 0, 0.5, 0.5], ["F", "4i", 0.2682, 0, 0.375], ["F", "8j", 0.0652, 0.2636, 0.7953]], "relaxed_in": "r²SCAN+U (U = 1 eV on Pu)", "before_relaxation": {"source": "a calculated one from the Alexandria database", "space_group": "C2/m", "cell": {"a": 11.697, "b": 6.729, "c": 6.786, "beta": 125.16}, "sites": [["Rb", "4i", 0.2509, 0, 0.7734], ["K", "2a", 0, 0, 0], ["Pu", "2d", 0, 0.5, 0.5], ["F", "4i", 0.2729, 0, 0.3809], ["F", "8j", 0.0639, 0.2667, 0.7943]]}}, "values": {"formation_energy_eV_per_atom": -3.424, "energy_above_hull_meV_per_atom": 37, "band_gap_eV": 2.25, "gap_is_direct": true, "least_direct_gap_eV": 2.25, "density_g_per_cm3": 4.5, "volume_Å3_per_atom": 20.96, "magnetic_order": "ferromagnetic", "kind_of_order_is_decided_in_this_method": false, "net_moment_μB_per_formula_unit": 5.0, "band_gap_with_spin_orbit_eV": 1.8, "dimensions_of_bonding": 3, "is_polar": false, "nearest_neighbours_Å": {"Pu–F": 2.28, "K–F": 2.59, "Rb–F": 2.78}, "neighbours": {"Rb": "7 F (5 at 2.78 to 2.88 and 2 at 3.40 Å) [5 more F at 3.83 to 3.94 Å]", "K": "6 F (4 at 2.59 and 2 at 2.64 Å) [KF₆ octahedron, angles 84 to 96°]", "Pu": "6 F (4 at 2.28 and 2 at 2.32 Å) [PuF₆ octahedron, angles 86 to 94°]", "F1": "1 Pu at 2.32 Å, 1 K at 2.64 Å and 3 Rb (1 at 2.78 and 2 at 3.40 Å)", "F2": "1 Pu at 2.28 Å, 1 K at 2.59 Å and 2 Rb at 2.85 and 2.88 Å"}, "shortest_distances_of_other_pairs_Å": {"Rb–Pu": 3.99}, "lowest_mixture_of_other_formulas": [{"formula": "Rb2PuF5", "space_group": "Pnma", "share_of_atoms": 0.8, "formation_energy_eV_per_atom": -3.592, "structure_is_from": "Alexandria"}, {"formula": "KF", "space_group": "Fm-3m", "share_of_atoms": 0.2, "formation_energy_eV_per_atom": -2.939, "structure_is_from": "the Materials Project"}], "energy_above_that_mixture_meV_per_atom": 37}, "notes_on_the_results": {"notes": ["The lowest orders that were compared lie within 1 meV per magnetic atom of each other, so in this method the crystal would order only below about 10 K, if at all, unless other pairs of spins couple more strongly.", "The magnetic order is undecided, since the lowest states are too close to rank with confidence.", "Occupations of the f shells' natural orbitals, out of 1 for each spin, with U = 1 eV on Pu: Pu, majority 1.00, 0.99 × 4, 0.06 × 2 and minority 0.05, 0.04 × 2, 0.02 × 3, 0.00. These 5f orbitals are found without spin–orbit coupling, which would mix them, so the real states are combinations of them.", "The electrons with a U may settle in several states, and this is the lowest that a search found in this cell.", "The band gap is direct, at Γ. Both edges of the gap belong to the majority spin. The valence bands are as high at the zone-boundary point k = (1, 0, 0), to within 0.01 eV. Here k is in the reciprocal axes of the conventional cell."]}, "run_times": {"relaxation_and_ground_state": ["The learned potential PET-OMat, first guess at the structure, which DFT may not use (10 atoms): 10 s on 4 vCPUs (AMD EPYC).", "r²SCAN+U single point, 10 runs (spin-polarised): from 19 s (10 atoms, 3×3×3 k-mesh, light settings) to 82 s (20 atoms, 24 k-points, light settings) on 4 vCPUs (Intel Xeon), summing to 7.5 min.", "r²SCAN+U single point, 4 runs (spin-polarised): from 30 s (20 atoms, 24 k-points, light settings) to 99 s (20 atoms, 96 k-points) on 16 vCPUs (Intel Xeon), summing to 3.2 min.", "r²SCAN+U search for the lowest filling of the orbitals, 2 runs (10 atoms, 16 k-points, spin-polarised, light settings): 26 to 75 s each on 4 vCPUs (Intel Xeon).", "r²SCAN+U relaxation (10 atoms, 48 k-points, spin-polarised, 7 steps): 2.4 min on 16 vCPUs (Intel Xeon).", "r²SCAN+U single point with band energies, 2 runs (10 atoms, 192 k-points, spin-polarised): 32 s (bands at 90 k-points) and 38 s (bands at 45 k-points) on 16 vCPUs (Intel Xeon).", "r²SCAN+U single point with band energies (10 atoms, 3×3×3 k-mesh, bands at 13 k-points, spin-polarised): 46 s on 4 vCPUs (Intel Xeon).", "r²SCAN+U+SOC single point with band energies, 2 runs (10 atoms, 3×3×3 k-mesh): 43 s (with a search for the band edges over many further k-points) and 59 s (bands at 13 k-points) on 16 vCPUs.", "Together these used 2.9 vCPU-hours."]}}